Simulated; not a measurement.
{"formula": "NbAuAl", "space_group": "I4mm", "property": "Mössbauer parameters", "of": {"nucleus": "197Au"}, "method": {"name": "r²SCAN", "program": "dft", "known_error": "Those of linear gold(I) were 11 to 38% too small, and those of square-planar gold(III) up to 1.9 mm/s off, most of all where the measured one is near zero."}, "notes": ["Spin–orbit coupling is left out, which can move the gradients at and beside Au. In our tests it moved some heavy elements' by next to nothing, and Bi's in Bi₂Se₃ by over half.", "The line was fitted to shifts from −1.47 to +2.45 mm/s, so one outside that range may be further off."], "values": {"sites": {"Au": {"isomer_shift_mm_per_s": null, "quadrupole_splitting_mm_per_s": -0.82, "Vzz_1e21_V_per_m2": -7.75, "asymmetry": 0, "Vzz_axis": "along c"}}}, "structure": {"cell": {"a": 2.992, "c": 11.097}, "sites": [["Nb", "2a", 0, 0, 0], ["Au", "2a", 0, 0, 0.3158], ["Al", "2a", 0, 0, 0.6681]], "relaxed_in": "r²SCAN", "starting_structure": "a calculated one from the Alexandria database"}, "ground_state": {"method": "r²SCAN", "program": "dft", "energy_above_hull_meV_per_atom": 70, "magnetic_order": "none"}, "notes_on_the_results": {"notes": ["The parameters are for atoms at rest. Velocities are for the γ ray of 77.3 keV. The splitting has the sign of eQVzz, for the ground level's tabulated quadrupole moment Q of +547 mb (Stone, IAEA, INDC(NDS)-0833, 2021).", "At Au the isomer shift comes out as +3.60 mm/s.", "By Löwdin's projections in the DFT code, Au's d orbitals hold 9.56 electrons, and dxy + dx²−y² − (dxz + dyz)/2 − dz² is +0.02, with z along the axis of Vzz. These counts move charge from anions to cations, so they compare only between sites with like neighbours, and to about 0.03 electron. A positive imbalance makes Vzz more positive, but uneven p orbitals, which aren't counted, often outweigh it.", "The isomer shift is against a source in Pt, from the density at the nucleus by a straight line that is fitted to the measured shifts of 12 sites. It misses those by nearly a fifth of their range, so the shift isn't given as a value."]}, "run_times": {"this_property": ["r²SCAN single point with electric field gradients (3 atoms, 21,600 k-points): 2.4 min on 4 vCPUs (Intel Xeon).", "r²SCAN single point with electric field gradients on a coarser k-mesh as a check (3 atoms, 8,000 k-points): 17 s on 4 vCPUs (Intel Xeon).", "r²SCAN single point (3 atoms, 4,096 k-points): 30 s on 4 vCPUs (Intel Xeon).", "Together these used 13 vCPU-minutes."]}}